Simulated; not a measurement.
{"material": "InAs/Hg₀.₃₁₂₅Mg₀.₆₈₇₅S₀.₅Te₀.₅ on GaSb(110)", "family": "junctions between semiconductors of different families", "design": {"substrate": "GaSb", "face": "110", "first": "InAs", "second": "Hg0.3125Mg0.6875S0.5Te0.5"}, "junction": "InAs/Hg₀.₃₁₂₅Mg₀.₆₈₇₅S₀.₅Te₀.₅ on GaSb(110)", "substrate": "GaSb", "face": "110", "method": "VASP. Each layer is strained to the substrate's lattice and relaxed in r²SCAN+rVV10. Its band edges are HSE06's, plus the shift that spin–orbit coupling gives the valence edge in r²SCAN. A superlattice of the two, relaxed in r²SCAN, lines them up. An alloy's conduction edge is the centre of its lowest unfolded valley. Its valence edge comes from the centre of its cell's three top levels, split again by the standard three-band formula, with its parents' calculated splitting under this strain and the cell's own strength of spin–orbit coupling.", "check_against_measurements": {"summary": "Against 14 measured junctions between families, the barrier for holes missed by 0.38 eV on average and by up to 0.75. Ten have germanium or its tin alloy as one side, six of them from one laboratory, and all ten steps came out too large in size. Only two join a III–V to a II–VI, and both came out about 0.2 eV too small. The other two, with silicon and copper chloride, came out 0.6 eV too small, and silicon-rich layers were left out of these rules after that was seen. Ten were measured on (001), where the offset depends on the interface's make-up, and all were calculated on (110). Barriers for electrons missed by 0.34 on average, their changes were no better than predicting none, and the gaps weren't scored.", "properties": {"barrier for holes": {"bar": "missed, with values 0.38 eV off on average against a bar of 0.34, though its error in a change is 0.17 where predicting no change has 0.49", "least_change_taken_as_resolved": "0.65 eV"}}, "failed": {"barrier for electrons": "an error in a change of 0.34 eV, against a bar of 0.17 and 0.33 for predicting no change"}}, "limits": "The atoms are at rest and the interfaces abrupt. Each layer is taken as coherent and uniform, whether or not it could be grown so. This method's gaps are mostly too small, by up to about 0.3 eV in cubic III–V compounds, 0.5 in cubic II–VI ones and 0.9 in ZnO, so it can close a narrow gap that is really open. Real interfaces between families mix and dope each other, which is left out. Against the centre of the top levels in cells of 256 atoms, in r²SCAN without spin–orbit coupling, an alloy's valence edge was mostly within 0.04 eV, but up to 0.12 too low in alloys of very unlike anions, whose highest, partly localised level lay up to 0.18 above it. The small cell also mixes the valleys, so the conduction edge can lie 0.3 eV above the cell's lowest level, and is then uncertain by about 0.1.", "definition": "A barrier is the step in energy that a carrier meets in passing from the first layer into the second, as the mean of the superlattice's two interfaces. For electrons it is the second layer's conduction edge less the first's, and for holes the first layer's valence edge less the second's.", "barriers_eV": {"HSE06": {"electrons": 0.808, "holes": 0.609}, "HSE06 with spin–orbit coupling": {"electrons": 0.808, "holes": 0.556}}, "alignment_as_calculated": "of type I, with both carriers in the first layer, though its smaller barrier is near enough to zero for the method's error to change the type", "first_layer": {"material": "InAs", "cell": "four atoms", "unstrained_a_by_Vegards_law_A": 6.086, "mean_strain_in_plane_percent": 0.38, "strain_along_growth_axis_percent": -0.23, "mean_tensile_stress_in_plane_GPa": 0.4, "mean_bond_lengths_A": {"In–As": 2.64}, "band_gap_eV": {"HSE06": 0.354, "HSE06 with spin–orbit coupling": 0.253}, "HSE06_valleys_above_conduction_edge_eV": {"Γ": [-0.0], "L": [1.18, 1.18, 1.23, 1.23], "X": [1.77, 1.77, 1.79], "Δ": [1.84, 1.84, 1.85]}, "r2SCAN_splitting_of_top_two_valence_bands_eV": 0.031, "structure_before_relaxing": {"cell_A": [[4.32, 0.0, 0.0], [0.0, 6.109, 0.0], [0.0, 0.0, 4.294]], "symbols": ["In", "As", "In", "As"], "positions_A": [[0.0, 0.0, 1.073], [0.0, 1.527, 3.22], [2.16, 3.054, 3.22], [2.16, 4.582, 1.073]]}, "structure_after_relaxing": {"cell_A": [[4.32, 0.0, 0.0], [0.0, 6.109, 0.0], [0.0, 0.0, 4.293]], "symbols": ["In", "As", "In", "As"], "positions_A": [[-0.0, -0.002, 1.073], [0.0, 1.529, 3.22], [2.16, 3.052, 3.22], [2.16, 4.584, 1.073]]}}, "second_layer": {"material": "Hg0.3125Mg0.6875S0.5Te0.5", "cell": "one special quasirandom structure of 32 atoms", "unstrained_a_by_Vegards_law_A": 6.104, "mean_strain_in_plane_percent": 0.08, "strain_along_growth_axis_percent": -0.25, "mean_tensile_stress_in_plane_GPa": 0.4, "mean_bond_lengths_A": {"Hg–S": 2.618, "Hg–Te": 2.8, "Mg–S": 2.475, "Mg–Te": 2.778}, "band_gap_eV": {"HSE06": 1.771, "HSE06 with spin–orbit coupling": 1.617}, "HSE06_valleys_above_conduction_edge_eV": {"Γ": [0.0], "L": [1.22, 1.21, 1.21, 1.13], "X": [1.53, 1.54, 1.5], "Δ": [1.65, 1.67, 1.59]}, "splitting_of_top_two_valence_bands_from_its_parents_under_this_strain_eV": 0.005, "small_cells_own_highest_level_above_the_valence_edge_eV": 0.154, "structure_before_relaxing": {"cell_A": [[8.639, 0.0, 0.0], [0.0, 12.218, 0.0], [0.0, 0.0, 8.628]], "symbols": ["Hg", "Te", "Hg", "S", "Mg", "Te", "Hg", "S", "Mg", "Te", "Mg", "Te", "Mg", "S", "Mg", "S", "Mg", "Te", "Mg", "Te", "Mg", "S", "Hg", "S", "Hg", "S", "Mg", "Te", "Mg", "S", "Mg", "Te"], "positions_A": [[0.0, 0.0, 1.079], [0.0, 1.527, 3.236], [2.16, 3.054, 3.236], [2.16, 4.582, 1.079], [0.0, 0.0, 5.393], [0.0, 1.527, 7.55], [2.16, 3.054, 7.55], [2.16, 4.582, 5.393], [0.0, 6.109, 1.079], [0.0, 7.636, 3.236], [2.16, 9.164, 3.236], [2.16, 10.691, 1.079], [0.0, 6.109, 5.393], [0.0, 7.636, 7.55], [2.16, 9.164, 7.55], [2.16, 10.691, 5.393], [4.32, 0.0, 1.079], [4.32, 1.527, 3.236], [6.48, 3.054, 3.236], [6.48, 4.582, 1.079], [4.32, 0.0, 5.393], [4.32, 1.527, 7.55], [6.48, 3.054, 7.55], [6.48, 4.582, 5.393], [4.32, 6.109, 1.079], [4.32, 7.636, 3.236], [6.48, 9.164, 3.236], [6.48, 10.691, 1.079], [4.32, 6.109, 5.393], [4.32, 7.636, 7.55], [6.48, 9.164, 7.55], [6.48, 10.691, 5.393]]}, "structure_after_relaxing": {"cell_A": [[8.639, 0.0, 0.0], [0.0, 12.218, 0.0], [0.0, 0.0, 8.611]], "symbols": ["Hg", "Te", "Hg", "S", "Mg", "Te", "Hg", "S", "Mg", "Te", "Mg", "Te", "Mg", "S", "Mg", "S", "Mg", "Te", "Mg", "Te", "Mg", "S", "Hg", "S", "Hg", "S", "Mg", "Te", "Mg", "S", "Mg", "Te"], "positions_A": [[-0.03, -0.145, 1.16], [-0.029, 1.627, 3.342], [2.166, 3.356, 3.225], [2.177, 4.764, 1.016], [0.228, -0.278, 5.34], [0.051, 1.503, 7.461], [2.189, 3.285, 7.506], [2.202, 4.82, 5.421], [0.229, 6.219, 0.864], [0.06, 7.58, 3.273], [2.369, 9.126, 3.444], [2.298, 10.534, 1.038], [0.003, 5.969, 5.539], [0.048, 7.571, 7.436], [2.143, 8.957, 7.344], [2.251, 10.57, 5.445], [4.315, 0.223, 0.862], [4.336, 1.588, 3.285], [6.447, 3.34, 3.496], [6.533, 4.688, 1.05], [4.14, -0.026, 5.573], [4.206, 1.568, 7.445], [6.341, 3.01, 7.401], [6.43, 4.798, 5.436], [4.26, 6.292, 1.042], [4.261, 7.565, 3.369], [6.278, 8.935, 3.269], [6.311, 10.509, 1.007], [4.311, 6.124, 5.4], [4.251, 7.614, 7.381], [6.462, 8.746, 7.472], [6.439, 10.622, 5.435]]}}, "superlattice_before_relaxing": {"cell_A": [[8.639, 0.0, 0.0], [0.0, 12.218, 0.0], [0.0, 0.0, 34.395]], "symbols": ["In", "As", "In", "As", "In", "As", "In", "As", "In", "As", "In", "As", "In", "As", "In", "As", "In", "As", "In", "As", "In", "As", "In", "As", "In", "As", "In", "As", "In", "As", "In", "As", "In", "As", "In", "As", "In", "As", "In", "As", "In", "As", "In", "As", "In", "As", "In", "As", "In", "As", "In", "As", "In", "As", "In", "As", "In", "As", "In", "As", "In", "As", "In", "As", "Hg", "Te", "Hg", "S", "Mg", "Te", "Hg", "S", "Mg", "Te", "Mg", "Te", "Mg", "S", "Mg", "S", "Mg", "Te", "Mg", "Te", "Mg", "S", "Hg", "S", "Hg", "S", "Mg", "Te", "Mg", "S", "Mg", "Te", "Hg", "Te", "Hg", "S", "Mg", "Te", "Hg", "S", "Mg", "Te", "Mg", "Te", "Mg", "S", "Mg", "S", "Mg", "Te", "Mg", "Te", "Mg", "S", "Hg", "S", "Hg", "S", "Mg", "Te", "Mg", "S", "Mg", "Te"], "positions_A": [[0.0, 12.216, 1.073], [0.0, 1.529, 3.22], [2.16, 3.052, 3.22], [2.16, 4.584, 1.073], [0.0, 12.216, 5.367], [0.0, 1.529, 7.513], [2.16, 3.052, 7.513], [2.16, 4.584, 5.367], [0.0, 12.216, 9.66], [0.0, 1.529, 11.807], [2.16, 3.052, 11.807], [2.16, 4.584, 9.66], [0.0, 12.216, 13.953], [0.0, 1.529, 16.1], [2.16, 3.052, 16.1], [2.16, 4.584, 13.953], [0.0, 6.107, 1.073], [0.0, 7.638, 3.22], [2.16, 9.161, 3.22], [2.16, 10.693, 1.073], [0.0, 6.107, 5.367], [0.0, 7.638, 7.513], [2.16, 9.161, 7.513], [2.16, 10.693, 5.367], [0.0, 6.107, 9.66], [0.0, 7.638, 11.807], [2.16, 9.161, 11.807], [2.16, 10.693, 9.66], [0.0, 6.107, 13.953], [0.0, 7.638, 16.1], [2.16, 9.161, 16.1], [2.16, 10.693, 13.953], [4.32, 12.216, 1.073], [4.32, 1.529, 3.22], [6.48, 3.052, 3.22], [6.48, 4.584, 1.073], [4.32, 12.216, 5.367], [4.32, 1.529, 7.513], [6.48, 3.052, 7.513], [6.48, 4.584, 5.367], [4.32, 12.216, 9.66], [4.32, 1.529, 11.807], [6.48, 3.052, 11.807], [6.48, 4.584, 9.66], [4.32, 12.216, 13.953], [4.32, 1.529, 16.1], [6.48, 3.052, 16.1], [6.48, 4.584, 13.953], [4.32, 6.107, 1.073], [4.32, 7.638, 3.22], [6.48, 9.161, 3.22], [6.48, 10.693, 1.073], [4.32, 6.107, 5.367], [4.32, 7.638, 7.513], [6.48, 9.161, 7.513], [6.48, 10.693, 5.367], [4.32, 6.107, 9.66], [4.32, 7.638, 11.807], [6.48, 9.161, 11.807], [6.48, 10.693, 9.66], [4.32, 6.107, 13.953], [4.32, 7.638, 16.1], [6.48, 9.161, 16.1], [6.48, 10.693, 13.953], [8.609, 12.073, 18.333], [8.61, 1.627, 20.516], [2.166, 3.356, 20.399], [2.177, 4.764, 18.19], [0.228, 11.94, 22.513], [0.051, 1.503, 24.635], [2.189, 3.285, 24.68], [2.202, 4.82, 22.594], [0.229, 6.219, 18.037], [0.06, 7.58, 20.446], [2.369, 9.126, 20.617], [2.298, 10.534, 18.211], [0.003, 5.969, 22.712], [0.048, 7.571, 24.609], [2.143, 8.957, 24.518], [2.251, 10.57, 22.619], [4.315, 0.223, 18.035], [4.336, 1.588, 20.459], [6.447, 3.34, 20.669], [6.533, 4.688, 18.224], [4.14, 12.192, 22.747], [4.206, 1.568, 24.618], [6.341, 3.01, 24.574], [6.43, 4.798, 22.61], [4.26, 6.292, 18.216], [4.261, 7.565, 20.543], [6.278, 8.935, 20.443], [6.311, 10.509, 18.18], [4.311, 6.124, 22.573], [4.251, 7.614, 24.555], [6.462, 8.746, 24.645], [6.439, 10.622, 22.608], [8.609, 12.073, 26.944], [8.61, 1.627, 29.127], [2.166, 3.356, 29.01], [2.177, 4.764, 26.801], [0.228, 11.94, 31.124], [0.051, 1.503, 33.246], [2.189, 3.285, 33.291], [2.202, 4.82, 31.205], [0.229, 6.219, 26.648], [0.06, 7.58, 29.057], [2.369, 9.126, 29.228], [2.298, 10.534, 26.822], [0.003, 5.969, 31.323], [0.048, 7.571, 33.22], [2.143, 8.957, 33.129], [2.251, 10.57, 31.23], [4.315, 0.223, 26.646], [4.336, 1.588, 29.07], [6.447, 3.34, 29.28], [6.533, 4.688, 26.835], [4.14, 12.192, 31.357], [4.206, 1.568, 33.229], [6.341, 3.01, 33.185], [6.43, 4.798, 31.221], [4.26, 6.292, 26.827], [4.261, 7.565, 29.154], [6.278, 8.935, 29.054], [6.311, 10.509, 26.791], [4.311, 6.124, 31.184], [4.251, 7.614, 33.166], [6.462, 8.746, 33.256], [6.439, 10.622, 31.219]]}, "superlattice_after_relaxing": {"cell_A": [[8.639, 0.0, 0.0], [0.0, 12.218, 0.0], [0.0, 0.0, 34.395]], "symbols": ["In", "As", "In", "As", "In", "As", "In", "As", "In", "As", "In", "As", "In", "As", "In", "As", "In", "As", "In", "As", "In", "As", "In", "As", "In", "As", "In", "As", "In", "As", "In", "As", "In", "As", "In", "As", "In", "As", "In", "As", "In", "As", "In", "As", "In", "As", "In", "As", "In", "As", "In", "As", "In", "As", "In", "As", "In", "As", "In", "As", "In", "As", "In", "As", "Hg", "Te", "Hg", "S", "Mg", "Te", "Hg", "S", "Mg", "Te", "Mg", "Te", "Mg", "S", "Mg", "S", "Mg", "Te", "Mg", "Te", "Mg", "S", "Hg", "S", "Hg", "S", "Mg", "Te", "Mg", "S", "Mg", "Te", "Hg", "Te", "Hg", "S", "Mg", "Te", "Hg", "S", "Mg", "Te", "Mg", "Te", "Mg", "S", "Mg", "S", "Mg", "Te", "Mg", "Te", "Mg", "S", "Hg", "S", "Hg", "S", "Mg", "Te", "Mg", "S", "Mg", "Te"], "positions_A": [[-0.004, 12.083, 1.121], [-0.009, 1.578, 3.134], [2.161, 3.091, 3.158], [2.183, 4.691, 1.057], [-0.001, 12.316, 5.319], [0.001, 1.621, 7.464], [2.159, 3.142, 7.477], [2.152, 4.637, 5.303], [-0.002, 12.286, 9.594], [-0.008, 1.614, 11.727], [2.162, 3.118, 11.768], [2.161, 4.671, 9.627], [0.004, 12.322, 13.886], [0.022, 1.678, 15.993], [2.208, 3.159, 16.075], [2.149, 4.667, 13.91], [0.009, 6.161, 1.064], [-0.011, 7.748, 3.161], [2.163, 9.268, 3.131], [2.168, 10.617, 0.886], [-0.001, 6.174, 5.285], [-0.0, 7.709, 7.435], [2.158, 9.239, 7.433], [2.152, 10.783, 5.293], [-0.002, 6.19, 9.599], [-0.007, 7.729, 11.742], [2.157, 9.245, 11.74], [2.159, 10.768, 9.585], [0.005, 6.212, 13.901], [0.016, 7.609, 16.108], [2.097, 9.177, 15.937], [2.154, 10.8, 13.878], [4.309, 12.162, 1.001], [4.322, 1.572, 3.092], [6.471, 3.115, 3.138], [6.454, 4.694, 1.015], [4.315, 12.303, 5.288], [4.314, 1.614, 7.444], [6.475, 3.132, 7.457], [6.48, 4.642, 5.293], [4.316, 12.295, 9.594], [4.321, 1.597, 11.754], [6.472, 3.135, 11.739], [6.472, 4.674, 9.596], [4.308, 12.329, 13.944], [4.298, 1.581, 16.124], [6.434, 3.068, 15.958], [6.486, 4.677, 13.878], [4.31, 6.21, 1.073], [4.322, 7.75, 3.193], [6.468, 9.292, 3.177], [6.457, 10.618, 0.931], [4.314, 6.157, 5.298], [4.314, 7.709, 7.436], [6.476, 9.228, 7.456], [6.481, 10.792, 5.336], [4.316, 6.201, 9.603], [4.321, 7.731, 11.751], [6.477, 9.263, 11.756], [6.475, 10.771, 9.596], [4.31, 6.162, 13.879], [4.292, 7.737, 15.978], [6.527, 9.128, 15.937], [6.479, 10.8, 13.905], [8.625, 12.421, 18.082], [8.606, 1.547, 20.574], [2.158, 3.261, 20.478], [2.202, 4.605, 18.202], [0.222, 11.819, 22.531], [0.049, 1.396, 24.65], [2.183, 3.179, 24.72], [2.21, 4.749, 22.664], [0.238, 6.044, 18.184], [0.086, 7.47, 20.542], [2.391, 9.01, 20.678], [2.192, 10.613, 18.378], [0.015, 5.885, 22.817], [0.068, 7.494, 24.697], [2.176, 8.857, 24.575], [2.252, 10.463, 22.675], [4.325, 0.132, 18.247], [4.339, 1.517, 20.64], [6.457, 3.248, 20.779], [6.505, 4.6, 18.342], [4.133, 12.077, 22.873], [4.213, 1.471, 24.722], [6.348, 2.924, 24.65], [6.439, 4.729, 22.695], [4.262, 6.35, 18.13], [4.272, 7.456, 20.59], [6.297, 8.795, 20.464], [6.442, 10.587, 18.329], [4.317, 6.043, 22.642], [4.282, 7.535, 24.617], [6.494, 8.674, 24.702], [6.432, 10.505, 22.627], [8.603, 11.996, 26.98], [8.603, 1.547, 29.165], [2.148, 3.298, 29.053], [2.172, 4.682, 26.836], [0.209, 11.824, 31.128], [0.012, 1.455, 33.186], [2.236, 3.198, 33.361], [2.196, 4.754, 31.239], [0.233, 6.141, 26.732], [0.061, 7.508, 29.131], [2.378, 9.033, 29.264], [2.291, 10.448, 26.873], [-0.001, 5.9, 31.395], [0.024, 7.555, 33.293], [2.162, 8.959, 33.243], [2.245, 10.475, 31.265], [4.296, 0.138, 26.748], [4.32, 1.525, 29.151], [6.439, 3.261, 29.36], [6.546, 4.6, 26.912], [4.121, 12.102, 31.402], [4.257, 1.433, 33.298], [6.321, 3.076, 33.405], [6.427, 4.745, 31.272], [4.266, 6.189, 26.877], [4.257, 7.476, 29.212], [6.27, 8.829, 29.084], [6.303, 10.431, 26.842], [4.307, 6.048, 31.242], [4.292, 7.568, 33.27], [6.478, 8.835, 33.397], [6.413, 10.531, 31.235]]}, "run_times": ["r²SCAN+rVV10 relaxation of a strained layer in VASP, 2 runs (4 to 32 atoms): 77 to 5,025 s each on 16 vCPUs (AMD EPYC).", "r²SCAN and HSE06 levels of a strained layer in VASP, 2 runs (4 to 32 atoms): 84 to 1,258 s each on 16 vCPUs (AMD EPYC, Intel Xeon).", "r²SCAN levels of a strained layer, without and with spin–orbit coupling, in VASP, 2 runs (4 to 32 atoms): 62 to 872 s each on 16 vCPUs (AMD EPYC).", "r²SCAN relaxation of the superlattice in VASP (128 atoms): 3,854 s on 60 vCPUs (AMD EPYC)."]}